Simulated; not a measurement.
{"formula": "Mn3Sn", "space_group": "P6_3/mmc", "property": "sound speeds, the Debye temperature, and rough estimates of the thermal conductivity", "method": {"name": "Christoffel's equation for sound, starting from the crystal as relaxed in revPBE+D3", "program": "dft", "run_in": "revPBE+D3", "by_quantity": ["Debye temperature, longitudinal speed of sound, transverse speed of sound: revPBE+D3, from the elastic constants"], "in_general": "The elastic constants, from strained cells in the ground state's own method, give the speeds and the Debye temperature. Cahill's model gives the conductivity of a glass, and Slack's formula a rough one for the crystal, with no scattering calculated and the anharmonicity guessed from Poisson's ratio. In our test on 51 measured crystals, with r²SCAN's elastic constants, Slack's was typically off by a factor of 2.6, either way. The ground state's own program gives the stresses. Our own scripts fit the elastic constants to them, and apply the published formulas.", "caveats": ["Real crystals have a little extra Mn on the Sn sites. This is the ideal Mn₃Sn."]}, "structure": {"cell": {"a": 5.414, "c": 4.338}, "sites": [["Mn", "6h", 0.8443, 0.6886, 0.25], ["Sn", "2c", "1/3", "2/3", 0.25]], "relaxed_in": "revPBE+D3", "starting_structure": "a measured one from the Crystallography Open Database"}, "values": {"longitudinal_sound_speed_of_a_polycrystal_in_km/s": 4.98, "shear_sound_speed_of_a_polycrystal_in_km/s": 2.74, "Debye_mean_of_the_sound_speeds_in_km/s": 3.02, "highest_sound_speed_in_any_direction_in_km/s": 5.47, "lowest_sound_speed_in_any_direction_in_km/s": 2.19, "acoustic_impedance_of_a_polycrystal_in_MRayl": 42.6, "Debye_temperature_from_the_elastic_constants_in_K": 375, "least_lattice_thermal_conductivity_at_300_K_by_Cahill's_model_in_W/(m_K)": 0.91, "lattice_thermal_conductivity_at_300_K_by_Slack's_formula_in_W/(m_K)": null}, "notes_on_the_results": {"notes": ["Sound, from the elastic constants by the DFT code's revPBE+D3: in a polycrystal 4.98 km/s lengthwise and 2.74 in shear, from a bulk modulus of 126 GPa, a shear modulus of 64.3 GPa and a density of 8.55 g/cm³. Its acoustic impedance is 42.6 MRayl.", "The three waves' speeds in km/s are 5.37, 3.02 and 2.19 along a; 5.47, 2.19 and 2.19 along c. Over all directions they range from 2.19 to 5.47.", "Debye temperature: 375 K, from a mean speed of 3.02 km/s, which is over the single crystal's directions and weights the slowest waves most.", "Cahill's model gives 0.91 W/(m K) at 300 K for the conductivity that its lattice would have as a glass, which is roughly the least that it could have.", "In revPBE+D3 it is a metal, whose electrons carry and scatter heat, so Slack's estimate is left out."]}, "run_times": {"this_calculation": ["revPBE+D3 relaxation in a fixed cell for the elastic constants, 7 runs (16 atoms, 858 k-points, spin-polarised): from 5.0 min to 7.5 min (both of those: 5 steps) on 16 vCPUs, summing to 44 min."]}}